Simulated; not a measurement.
{"step": "MoO(NH3)Cl* → MoO(NH3)* + Cl*", "face": "β-Mo₂N(001)", "about": "Part of a network of reactions for the thermal atomic layer deposition of Mo2N on itself. The slab was cut from the crystal at rev-vdW-DF2's lattice (a = 4.244, c = 7.987 Å), and is 10.3 Å thick, with its lowest 67% of atoms held and Mo and N outermost. In rev-vdW-DF2 it had the lowest surface energy of 12 endings with the film's own formula, of 8 low-index faces that aren't polar, each in its smallest cell. In rev-vdW-DF2's tests of this slab with Cl, CO and an adatom, a finer k-mesh than the energies' moved an energy of adsorption by up to 0.03 eV (1.3%), a wider cell (where the site was the same) by 0.01 eV (0.4%), and more held layers by 0.01 eV (0.6%), where the percentages are of those energies' mean size. In rev-vdW-DF2 3.5% of the bulk crystal's phonon modes are imaginary, down to 125i cm⁻¹, so it may distort, though this slab didn't. By that functional's static energies this ending would take up more N wherever the film is stable, so a lone fragment here binds to a face that would probably be partly covered. Vibrations are taken on a rigid slab, so by the reduced mass the stretch of a bond to one of its N, other than H's, can be a quarter or more too low. The film is taken to be this form of the crystal, though it may grow in another, or be amorphous.", "method": "Plane-wave PAW DFT in our DFT code. rev-vdW-DF2 made the structures and vibrations, from starts that learned potentials proposed, and r²SCAN+rVV10, optB88-vdW and RPBE are single points on those structures. optB88-vdW is close kin to rev-vdW-DF2, so their agreement shows little, and RPBE has no dispersion, so it binds large fragments too weakly. A star marks what is adsorbed. Each fragment is alone in its cell on a clean face, where a film that grows is crowded and rough. Energies are electronic, with no zero-point energy unless they say so. The slab is Mo72N36, with its lowest 72 atoms held, in a cell of 1.08 nm² by 27.5 Å, with a dipole correction. Its k-mesh is 2×2 shifted for structures and 3×3 shifted for energies, which are extrapolated from a Gaussian smearing of 0.2 eV. Each energy had a search for lower electronic states. rev-vdW-DF2's also tested for a magnet, and the other methods have spin only where it found one. Wavenumbers are with the slab held still, so by the reduced mass the stretch of a bond to one of its atoms is too low, by up to about half where that atom is much the lighter. Reactants and products are each at their lowest found, and apart, from runs that aren't among those timed here. Atoms count as bonded within 1.22 times the sum of their covalent radii plus 0.1 Å, and hollows of different stacking aren't told apart.", "search": "The learned potential PET-MAD began 18 scans and 40 guesses with the bonds half made, and refined the lowest, which it also tried at 24 other places. Another learned potential climbed from 32 copies of the lowest tops. DFT tried 3 of the lowest paths, and a lower one may exist. Moves between sites and conformers are taken to be faster than the step. One calculator jumped between all these structures, which is the likely cause of any warning on its trajectory's energy.", "known_errors": ["Against 15 barriers of small molecules on Ru, Rh, Ir and NiAl, derived from measurements (three are those of functionals that match molecular beams, one of them RPBE), the mean absolute error was 0.41 eV (46% of the mean size) in rev-vdW-DF2, 0.50 (55%) in r²SCAN+rVV10, 0.35 (39%) in optB88-vdW and 0.16 (18%) in RPBE. On average rev-vdW-DF2 put the 7 from the gas 0.56 eV (77%) too low, the 5 splittings on the surface 0.29 eV (31%) too low and the 3 recombinations 0.28 eV (22%) too high. In rev-vdW-DF2, 29 differences between them of over 0.2 eV (0.87 on average) were 58% off, and 86% had the right sign. So rev-vdW-DF2 missed our pass mark (0.2 eV and 25%, with differences under 50% off and 85% right in sign). RPBE met it. Trends between faces are barely tested. No measured case had a halogen, a precursor or a large ligand, or was on Mo or a silicide.", "In all 26 whole reactions that were checked against tabulated enthalpies (of metal halides, carbonyls and RuO₄), all four methods put the way from the gaseous precursor to the film too far uphill, by a mean 1.6 to 1.9 eV a molecule (47% to 57% of the mean size). Their spread doesn't show this error, and how it's shared among the steps is unknown.", "A random 162 steps were searched again on PET-MAD alone, about three times as hard and from another seed. In rev-vdW-DF2 its top was over 0.1 eV lower (about 14% of a typical barrier) in 24, and that much higher in 11. Only 10 of the lower ones were converged saddles that lead to the products, and those were at most 0.5 eV lower.", "As a test of the program alone, VASP made r²SCAN+rVV10 single points on the same structures for 1099 steps of smaller fragments without spin. Its barriers differed from our DFT code's by a mean 0.004 eV (0.6% of their mean size), and by at most 0.03."], "outcome": "The top is a saddle that was converged on DFT's forces, with a negative curvature along its mode. DFT relaxations from its two sides gave the structures before and after it. Those could stop at 0.05 eV/Å, so either may be a shelf and no true minimum.", "top_above_the_reactants_eV": {"rev-vdW-DF2": 0.72, "r²SCAN+rVV10": 0.75, "optB88-vdW": 0.69, "RPBE": 0.71, "range": "0.06 eV, 8% of their mean size (0.06 eV without RPBE)"}, "reaction_energy_eV": {"rev-vdW-DF2": 0.55, "r²SCAN+rVV10": 0.63, "optB88-vdW": 0.49, "RPBE": 0.62, "range": "0.14 eV, 24% of their mean size (0.14 eV without RPBE)", "signs": "agree"}, "rates": {"about": "By transition-state theory, at kT/h over the highest in free energy of the top and the two sides, with no tunnelling, diffusion or count of equivalent paths. Where two fragments meet, a constant is per site, and is to be multiplied by both coverages. The adsorbate's atoms vibrate harmonically on a rigid slab, with imaginary modes and those under 50 cm⁻¹ raised to that, which understates the entropy of what is loosely bound.", "°C": [200, 300, 400], "forward": {"rev-vdW-DF2_zero_point_change_to_the_top_eV": -0.03, "rev-vdW-DF2_prefactor_over_the_top_at_300_°C_per_s": "1.3e+13", "log10_rate_constant_per_s": {"rev-vdW-DF2": [5.8, 7.1, 8.0], "r²SCAN+rVV10": [5.4, 6.8, 7.7], "optB88-vdW": [6.1, 7.3, 8.2], "RPBE": [5.8, 7.1, 8.0], "range": [0.7, 0.5, 0.5], "range_without_RPBE": [0.7, 0.5, 0.5]}}, "backward": {"rev-vdW-DF2_zero_point_change_to_the_top_eV": -0.01, "rev-vdW-DF2_prefactor_over_the_top_at_300_°C_per_s": "7.4e+12", "log10_rate_constant_per_s": {"rev-vdW-DF2": [11.1, 11.4, 11.7], "r²SCAN+rVV10": [11.6, 11.9, 12.0], "optB88-vdW": [10.8, 11.2, 11.5], "RPBE": [12.0, 12.1, 12.3], "range": [1.2, 0.9, 0.8], "range_without_RPBE": [0.8, 0.7, 0.5]}}}, "in_rev-vdW-DF2": {"apart": {"MoO(NH3)Cl*": "Mo to 4 Mo; Cl to 1 Mo; O to 1 Mo", "MoO(NH3)*": "Mo to 4 Mo; O to 1 Mo", "Cl*": "Cl to 2 Mo"}, "along_the_path": {"before": {"eV_against_the_top_on_the_structures_mesh": -0.72, "parting_Mo1–Cl2_Å": 2.43, "bonded": "Mo to 4 Mo; Cl to 1 Mo; O to 1 Mo"}, "top": {"eV_against_the_top_on_the_structures_mesh": 0.0, "parting_Mo1–Cl2_Å": 3.36, "bonded": "Mo to 4 Mo; Cl to 2 Mo; O to 1 Mo"}, "after": {"eV_against_the_top_on_the_structures_mesh": -0.05, "parting_Mo1–Cl2_Å": 3.87, "bonded": "Mo to 4 Mo; Cl to 2 Mo; O to 1 Mo"}}, "at_the_top": {"bonds_to_the_slab_Å": {"Mo1–Mo(s)": [2.57, 2.69, 2.79, 2.82], "Cl2–Mo(s)": [2.54, 2.81], "O7–Mo(s)": [2.03]}, "own_bonds_Å": {"Mo1–N3": 2.27, "N3–H4": 1.02, "N3–H5": 1.02, "N3–H6": 1.03, "Mo1–O7": 1.81}, "bader_charge_e": -0.73, "bader_charges_e": {"Mo1": 0.77, "Cl2": -0.66, "N3": -1.08, "H4": 0.38, "H5": 0.39, "H6": 0.41, "O7": -0.94}, "work_function_eV": {"clean": 4.15, "with_it": 3.14}, "d_band_centre_of_the_bonded_atoms_when_clean_eV": -0.31, "largest_move_of_a_slab_atom_Å": 0.19, "wavenumbers_cm-1": "72i 36 74 89 117 129 134 160 213 259 350 412 537 565 693 1156 1583 1595 3307 3416 3449", "structure_Å": "Mo1 0.00 0.00 1.50; Cl2 2.07 2.62 1.89; N3 0.27 0.58 3.68; H4 0.74 -0.13 4.24; H5 -0.64 0.78 4.12; H6 0.83 1.44 3.71; O7 -1.21 -1.33 1.72; Mo(s) 1.58 1.47 -0.31; Mo(s) -1.45 -1.58 -0.28; Mo(s) 1.49 -1.45 -0.20; Mo(s) -1.38 1.33 -0.21; Mo(s) 1.60 4.39 -0.25"}}, "run_times": ["a search for a fragment's poses with the learned potential PET-MAD (115 atoms): 1,159 s on 16 vCPUs (AMD EPYC).", "a search for a step's saddles with the learned potential PET-MAD (115 atoms): 1,362 s on 16 vCPUs (AMD EPYC).", "rev-vdW-DF2 search for a saddle and its ends in our DFT code, with the learned potential PET-MAD choosing the steps, 2 runs (115 atoms): 1,004 to 3,787 s each on 16 vCPUs (AMD EPYC, Intel Xeon).", "rev-vdW-DF2 relaxation of a slab in our DFT code (108 atoms): 56 s on 16 vCPUs (AMD EPYC).", "rev-vdW-DF2 single point on a slab in our DFT code, with a search for lower electronic states, 3 runs (108 to 115 atoms): 31 to 1,487 s each on 16 vCPUs (AMD EPYC, Intel Xeon).", "r²SCAN+rVV10 single point on a slab in our DFT code, with a search for lower electronic states, 2 runs (108 to 115 atoms): 227 to 1,453 s each on 16 vCPUs (AMD EPYC, Intel Xeon).", "optB88-vdW single point on a slab in our DFT code, with a search for lower electronic states, 2 runs (108 to 115 atoms): 79 to 95 s each on 16 vCPUs (AMD EPYC, Intel Xeon).", "RPBE single point on a slab in our DFT code, with a search for lower electronic states, 2 runs (108 to 115 atoms): 101 to 122 s each on 16 vCPUs (Intel Xeon).", "searches for saddles and their ends with a learned potential, and not DFT (115 atoms): 26 s on one shared H100.", "rev-vdW-DF2 force constants of an adsorbate by finite differences in our DFT code, 2 runs (115 atoms): 458 to 521 s each on 16 vCPUs (AMD EPYC)."]}